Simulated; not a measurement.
{"material": "amorphous SiO₂/largely crystalline HfO₂ with an oxide layer of 75% Gd and 25% Mg", "family": "dipole layers between amorphous silica and largely crystalline hafnia", "design": {"dopant": "Gd", "codopant": "Mg", "share": 25}, "added_cations_1e14_per_cm2": {"Gd": 5.44, "Mg": 1.81}, "method": "Learned potentials made this structure. NEP89 quenched the two films, and PET-MAD relaxed them, and then, with every mass set to 25 u, melted the middle of the stack at 5000 K, held it at 3200 K for 4.5 ps, cooled it to 1400 K in 9 ps and then to 100 K, and relaxed it. r²SCAN in VASP at 420 eV (PAW, Γ point, dipole correction) then relaxed it for up to 12 steps, towards 0.12 eV/Å. Atoms tagged 0 stayed where the potentials put them, and those tagged 2 moved as one body. A threshold shift is the vacuum step of a blank, which is the same stack with a layer of HfO₂, less this stack's. The learned potential is poor for open 4f shells, so it melted Y in place of Gd, and only the DFT relaxation tells the two apart. There Gd is trivalent, with its 4f electrons held in the core, so their levels are left out of the gap. Our DFT code has no PAW file of Eu, Gd or Yb with 4f in the core, so VASP calculated these cells. The undoped ones are our DFT code's.", "check_against_measurements": "This method missed its check: for six elements, differences between mean shifts were 0.32 V off, where 0.25 was allowed and predicting no change gives 0.44. That supports a large change's direction, and not its size. The other quantities are unchecked. Measured with Gd alone, in other stacks: about −0.35 V from a cap of unknown dose, though +0.11 V without the gate's silicon overlayer (Caraveo-Frescas et al., Applied Physics Letters, 2012).", "limits": "There is no silicon channel, gate metal or fixed charge, and the layer was put at the interface by hand. The potentials have no explicit long-range electrostatics. PET-MAD's energies favour large dipoles more than r²SCAN's do, so it probably exaggerates differences between layers. The slab's free faces can set its gap. The melt's height is fixed by an assumed volume for each oxide, which the added thickness mostly repeats.", "note": "This is one small glass. Its step scatters from glass to glass by 0.6 to 1.2 V, depending on the layer, so only the mean of many is a prediction. A state's shares are of its weight inside VASP's PAW spheres, and another division would give other shares.", "zero_of_the_shifts": "The blank only adds HfO₂ to HfO₂, which should shift nothing, yet its vacuum step lies 0.26 ± 0.05 V from that of the stack with no layer, for an unknown cause. So the zero of these shifts is unsure by about that much, and those from the blank were mostly more negative than the measured ones.", "threshold_shift_of_all_cells_V": {"mean": -0.456, "standard_error": 0.075, "cells": 126, "mean_from_the_stack_with_no_layer": -0.186}, "r2SCAN": {"vacuum_step_hafnia_less_silica_eV": -0.725, "slab_gap_eV": 4.525, "highest_filled_state_shares": {"O": 0.95, "Si": 0.0, "Hf": 0.05, "Gd": 0.0, "Mg": 0.0}, "lowest_empty_state_shares": {"O": 0.15, "Si": 0.0, "Hf": 0.85, "Gd": 0.0, "Mg": 0.0}, "threshold_shift_V": -1.278, "largest_force_left_eV_per_angstrom": 0.08, "dopants": {"Gd": {"effective_coordination_number": 5.5, "oxygen_bond_angstrom": 2.319, "share_of_its_oxygens_on_Si": 0.59, "share_of_its_oxygens_on_Hf": 0.56}, "Mg": {"effective_coordination_number": 4.56, "oxygen_bond_angstrom": 1.979, "share_of_its_oxygens_on_Si": 0.9, "share_of_its_oxygens_on_Hf": 0.3}}, "Si_O_Si_bridges": 37, "oxygens_on_one_Si": 21, "O_O_bonds": 0}, "structure_from_the_learned_potentials": {"cell_angstrom": [10.5, 10.5, 29.0], "elements": "O O Si O Si Si Si O O O O Si O O O O O O O Si O Si O Si O Si Si O O Si O Si O O O O O Si O O Si O Si Si O O Si O O O O Si Si O O O Si O Si O O O O O O O O Si O Si Si O Hf O O Hf O Hf O O Hf O Hf O O O O O Hf Hf O O Hf O O O O Hf O O Hf O O O O O O O Hf Hf O O O O Hf O Hf O Hf Hf O O Hf Hf Hf O O Hf O O Hf O Hf O O O O Hf O Hf O O O O O O O O O Gd Gd O Gd O O Gd Mg O Gd Mg O O Gd", "tags": "0111000110110110100101010110110110111100010001011111101100011000100111012211111112222121122112112121121111221221212222211222112122222111221121211111111111111111111", "positions_angstrom": [[1.367, 3.552, 9.057], [3.238, 4.38, 11.096], [7.013, 4.69, 9.415], [4.481, 6.502, 12.02], [2.68, 0.043, 7.262], [1.785, 3.06, 7.56], [7.221, 2.867, 5.946], [4.356, 2.817, 15.506], [6.584, 8.033, 11.112], [1.906, 1.447, 7.494], [6.799, 0.15, 11.647], [0.362, 0.113, 13.289], [5.672, 4.278, 8.649], [1.404, 10.038, 16.575], [5.068, 5.168, 16.385], [3.459, 10.0, 8.608], [4.243, 4.702, 13.837], [0.466, 3.497, 6.635], [2.461, 7.602, 8.587], [1.33, 3.756, 13.135], [6.526, 1.433, 5.544], [3.951, 4.454, 15.509], [8.234, 2.994, 7.298], [7.329, 9.459, 10.674], [9.153, 5.465, 6.568], [6.092, 6.71, 11.911], [10.212, 2.391, 17.015], [6.089, 9.77, 6.778], [8.889, 9.184, 10.952], [6.308, 0.374, 13.257], [8.081, 5.749, 8.886], [10.479, 9.166, 10.864], [0.866, 3.414, 11.614], [5.876, 3.805, 6.158], [2.43, 2.688, 13.617], [0.497, 7.893, 11.761], [6.603, 5.361, 10.977], [2.095, 3.263, 10.533], [10.291, 7.312, 7.881], [7.688, 7.738, 7.356], [4.943, 3.433, 7.469], [4.694, 0.716, 13.184], [8.811, 6.591, 7.689], [9.366, 3.856, 6.415], [3.839, 0.305, 6.114], [3.684, 8.753, 10.717], [5.399, 0.698, 6.51], [2.807, 1.839, 10.593], [8.144, 4.811, 15.087], [9.211, 6.66, 13.256], [9.999, 9.273, 13.759], [10.435, 7.716, 13.289], [6.994, 3.67, 11.604], [5.242, 8.067, 8.568], [7.578, 3.354, 10.11], [0.832, 7.365, 14.564], [3.756, 8.474, 9.14], [8.5, 3.417, 5.026], [6.584, 8.789, 7.946], [5.65, 3.062, 12.034], [3.308, 3.889, 18.336], [1.533, 9.385, 6.965], [3.312, 3.668, 7.259], [7.314, 9.8, 8.994], [6.573, 9.511, 14.032], [0.505, 9.265, 9.358], [5.182, 1.82, 7.701], [8.039, 6.259, 14.339], [8.214, 3.82, 12.582], [3.498, 5.278, 12.452], [1.046, 8.33, 8.144], [0.594, 10.47, 11.635], [8.492, 9.516, 22.44], [4.994, 0.452, 23.967], [6.7, 6.472, 13.392], [1.568, 10.382, 18.575], [1.519, 9.185, 20.318], [5.022, 5.238, 18.487], [8.442, 9.17, 20.305], [5.0, 9.205, 20.308], [10.181, 2.643, 19.92], [10.239, 5.384, 22.158], [1.487, 4.265, 22.444], [3.242, 0.128, 22.155], [3.24, 5.376, 22.149], [6.802, 1.198, 18.302], [10.242, 0.134, 22.147], [1.435, 4.025, 20.183], [1.684, 5.207, 18.278], [6.742, 6.852, 23.54], [1.49, 0.45, 23.968], [2.466, 4.854, 16.014], [4.916, 10.496, 18.601], [1.487, 2.892, 23.918], [5.022, 6.671, 20.074], [8.483, 9.928, 16.608], [4.986, 2.894, 23.922], [8.867, 2.929, 14.191], [3.239, 2.85, 21.962], [10.244, 9.093, 18.418], [6.794, 2.672, 19.841], [8.489, 5.704, 23.974], [3.286, 9.178, 18.421], [3.308, 6.422, 18.255], [1.355, 6.654, 19.736], [1.425, 1.455, 19.981], [10.24, 8.107, 21.961], [6.74, 8.105, 21.957], [6.752, 7.732, 19.795], [10.241, 6.854, 23.546], [4.991, 5.703, 23.963], [6.647, 9.167, 18.364], [10.242, 2.858, 21.96], [10.28, 3.706, 18.058], [3.242, 6.849, 23.537], [3.241, 8.102, 21.953], [10.242, 1.6, 23.542], [6.742, 0.133, 22.15], [6.742, 1.598, 23.545], [3.192, 2.571, 19.808], [8.502, 3.942, 20.277], [8.492, 0.451, 23.968], [1.491, 9.516, 22.439], [3.241, 1.599, 23.546], [10.242, 7.808, 19.946], [5.088, 4.006, 20.262], [8.49, 8.146, 23.913], [3.275, 7.777, 19.837], [4.99, 8.144, 23.911], [8.493, 2.892, 23.915], [4.99, 4.261, 22.443], [6.742, 5.38, 22.152], [8.491, 4.268, 22.445], [1.971, 5.331, 13.062], [8.184, 7.285, 15.608], [8.665, 6.696, 19.507], [1.493, 8.144, 23.912], [4.992, 9.515, 22.439], [3.166, 1.178, 18.141], [8.426, 10.402, 18.626], [1.493, 5.703, 23.969], [10.139, 1.199, 18.152], [6.736, 2.854, 21.964], [0.167, 6.182, 17.112], [1.901, 0.013, 13.754], [6.684, 3.789, 18.096], [6.596, 6.528, 18.092], [5.182, 0.188, 16.508], [0.107, 4.05, 14.161], [6.682, 8.906, 16.057], [8.412, 5.368, 17.669], [1.015, 2.294, 16.158], [2.701, 1.106, 15.608], [7.034, 1.643, 14.129], [8.772, 2.514, 16.248], [3.098, 0.077, 11.723], [0.883, 5.576, 15.249], [9.989, 1.387, 13.637], [6.355, 2.127, 16.356], [4.416, 2.675, 13.401], [8.53, 1.414, 20.081], [4.953, 1.49, 19.987], [10.285, 8.611, 16.209]]}, "structure_after_r2SCAN": {"cell_angstrom": [10.5, 10.5, 29.0], "elements": "O O Si O Si Si Si O O O O Si O O O O O O O Si O Si O Si O Si Si O O Si O Si O O O O O Si O O Si O Si Si O O Si O O O O Si Si O O O Si O Si O O O O O O O O Si O Si Si O Hf O O Hf O Hf O O Hf O Hf O O O O O Hf Hf O O Hf O O O O Hf O O Hf O O O O O O O Hf Hf O O O O Hf O Hf O Hf Hf O O Hf Hf Hf O O Hf O O Hf O Hf O O O O Hf O Hf O O O O O O O O O Gd Gd O Gd O O Gd Mg O Gd Mg O O Gd", "tags": "0111000110110110100101010110110110111100010001011111101100011000100111012211111112222121122112112121121111221221212222211222112122222111221121211111111111111111111", "positions_angstrom": [[1.367, 3.552, 9.057], [3.273, 4.314, 11.034], [7.033, 4.662, 9.398], [4.525, 6.398, 12.017], [2.68, 0.043, 7.262], [1.785, 3.06, 7.56], [7.221, 2.867, 5.946], [4.479, 2.635, 15.419], [6.61, 7.933, 11.071], [1.906, 1.447, 7.494], [6.823, 0.053, 11.624], [0.426, -0.073, 13.285], [5.672, 4.278, 8.649], [1.571, 9.757, 16.51], [5.206, 4.984, 16.29], [3.459, 10.0, 8.608], [4.34, 4.538, 13.773], [0.466, 3.497, 6.635], [2.461, 7.602, 8.587], [1.415, 3.555, 13.089], [6.526, 1.433, 5.544], [4.078, 4.259, 15.444], [8.234, 2.994, 7.298], [7.349, 9.372, 10.652], [9.153, 5.465, 6.568], [6.133, 6.615, 11.89], [10.396, 2.154, 16.878], [6.089, 9.77, 6.778], [8.902, 9.08, 10.927], [6.374, 0.22, 13.234], [8.081, 5.749, 8.886], [10.489, 9.084, 10.847], [0.901, 3.3, 11.571], [5.876, 3.805, 6.158], [2.551, 2.474, 13.44], [0.524, 7.757, 11.65], [6.647, 5.26, 10.975], [2.128, 3.202, 10.486], [10.291, 7.312, 7.881], [7.688, 7.738, 7.356], [4.943, 3.433, 7.469], [4.76, 0.576, 13.219], [8.811, 6.591, 7.689], [9.366, 3.856, 6.415], [3.839, 0.305, 6.114], [3.716, 8.704, 10.72], [5.399, 0.698, 6.51], [2.846, 1.785, 10.454], [8.177, 4.576, 14.946], [9.303, 6.45, 13.167], [10.055, 9.071, 13.693], [10.515, 7.527, 13.186], [7.062, 3.52, 11.531], [5.242, 8.067, 8.568], [7.615, 3.294, 10.011], [0.969, 7.177, 14.412], [3.756, 8.474, 9.14], [8.5, 3.417, 5.026], [6.584, 8.789, 7.946], [5.71, 2.905, 11.941], [3.464, 3.64, 18.215], [1.533, 9.385, 6.965], [3.312, 3.668, 7.259], [7.314, 9.8, 8.994], [6.65, 9.34, 13.975], [0.505, 9.265, 9.358], [5.182, 1.82, 7.701], [8.129, 6.045, 14.242], [8.305, 3.625, 12.48], [3.564, 5.143, 12.421], [1.046, 8.33, 8.144], [0.625, 10.363, 11.63], [8.642, 9.186, 22.288], [5.144, 0.121, 23.815], [6.775, 6.362, 13.359], [1.709, 10.111, 18.49], [1.666, 8.879, 20.188], [5.16, 4.992, 18.389], [8.586, 8.877, 20.176], [5.142, 8.913, 20.179], [10.327, 2.375, 19.776], [10.39, 5.054, 22.007], [1.638, 3.934, 22.292], [3.392, -0.202, 22.004], [3.39, 5.045, 21.997], [6.945, 0.946, 18.218], [10.392, -0.197, 21.996], [1.595, 3.732, 20.053], [1.826, 4.948, 18.133], [6.892, 6.521, 23.389], [1.64, 0.12, 23.817], [2.588, 4.639, 15.942], [5.053, 10.241, 18.524], [1.637, 2.562, 23.766], [5.17, 6.399, 19.949], [8.58, 9.67, 16.515], [5.137, 2.563, 23.77], [8.95, 2.749, 14.103], [3.39, 2.519, 21.81], [10.382, 8.88, 18.336], [6.943, 2.409, 19.718], [8.639, 5.373, 23.823], [3.432, 8.922, 18.321], [3.454, 6.161, 18.143], [1.48, 6.381, 19.57], [1.548, 1.176, 19.854], [10.39, 7.776, 21.81], [6.891, 7.774, 21.806], [6.892, 7.467, 19.661], [10.392, 6.524, 23.394], [5.141, 5.372, 23.812], [6.785, 8.945, 18.282], [10.392, 2.527, 21.809], [10.498, 3.463, 17.924], [3.392, 6.518, 23.385], [3.391, 7.771, 21.801], [10.393, 1.27, 23.39], [6.893, -0.198, 21.998], [6.892, 1.268, 23.394], [3.32, 2.307, 19.672], [8.651, 3.649, 20.138], [8.642, 0.12, 23.816], [1.641, 9.185, 22.288], [3.392, 1.268, 23.394], [10.377, 7.53, 19.807], [5.24, 3.727, 20.131], [8.641, 7.815, 23.762], [3.414, 7.494, 19.705], [5.14, 7.813, 23.759], [8.643, 2.562, 23.764], [5.141, 3.93, 22.291], [6.892, 5.049, 22.0], [8.642, 3.937, 22.294], [2.049, 5.143, 13.068], [8.328, 7.004, 15.552], [8.804, 6.451, 19.315], [1.643, 7.814, 23.76], [5.142, 9.184, 22.288], [3.303, 0.915, 18.057], [8.566, 10.147, 18.527], [1.643, 5.372, 23.818], [10.261, 0.963, 18.011], [6.886, 2.523, 21.813], [0.332, 5.962, 16.96], [1.965, -0.208, 13.724], [6.805, 3.551, 17.982], [6.701, 6.317, 17.95], [5.277, -0.039, 16.433], [0.204, 3.834, 14.131], [6.75, 8.606, 15.99], [8.533, 5.142, 17.452], [1.201, 1.998, 16.028], [2.942, 0.776, 15.55], [7.14, 1.488, 14.041], [8.936, 2.342, 16.145], [3.133, 0.064, 11.69], [1.058, 5.401, 15.115], [10.06, 1.202, 13.62], [6.497, 1.914, 16.281], [4.534, 2.534, 13.358], [8.692, 1.135, 19.958], [5.09, 1.233, 19.869], [10.419, 8.36, 16.129]]}, "run_times": ["melt and quench of 2 cells with the learned potential PET-MAD, 64 runs (163 atoms): 2,871 to 4,697 s each on 4 vCPUs (AMD EPYC).", "r²SCAN relaxation in VASP, 126 runs (163 atoms): 988 to 4,144 s each on 16 vCPUs (AMD EPYC, Intel Xeon).", "HSE06 single point in VASP, 4 runs (163 atoms): 1,244 to 1,640 s each on 16 vCPUs (AMD EPYC, Intel Xeon)."]}